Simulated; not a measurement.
{"step": "CH3N(CH2)CH3* → CH3N(CH)CH3* + H*", "face": "Ru(0001)", "about": "Part of a network of reactions for the thermal atomic layer deposition of Ru on itself. The slab was cut from the crystal at rev-vdW-DF2's lattice (a = 2.711, c = 4.276 Å), and is 6.4 Å thick, with its lowest 50% of atoms held. In rev-vdW-DF2's tests of this slab with Cl, CO and an adatom, a finer k-mesh than the energies' moved an energy of adsorption by up to 0.01 eV (0.5%), a wider cell (where the site was the same) by 0.01 eV (0.6%), and more held layers by 0.07 eV (3.3%), where the percentages are of those energies' mean size.", "method": "Plane-wave PAW DFT in our DFT code. rev-vdW-DF2 made the structures and vibrations, from starts that learned potentials proposed, and r²SCAN+rVV10, optB88-vdW and RPBE are single points on those structures. optB88-vdW is close kin to rev-vdW-DF2, so their agreement shows little, and RPBE has no dispersion, so it binds large fragments too weakly. A star marks what is adsorbed. Each fragment is alone in its cell on a clean face, where a film that grows is crowded and rough. Energies are electronic, with no zero-point energy unless they say so. The slab is Ru64, with its lowest 32 atoms held, in a cell of 1.02 nm² by 25 Å, with a dipole correction. Its k-mesh is 2×2 shifted for structures and 3×3 shifted for energies, which are extrapolated from a Gaussian smearing of 0.2 eV. Each energy had a search for lower electronic states. rev-vdW-DF2's also tested for a magnet, and the other methods have spin only where it found one. Wavenumbers are with the slab held still, so by the reduced mass the stretch of a bond to one of its atoms is too low, by up to about half where that atom is much the lighter. Reactants and products are each at their lowest found, and apart, from runs that aren't among those timed here. Atoms count as bonded within 1.22 times the sum of their covalent radii plus 0.1 Å, and hollows of different stacking aren't told apart.", "search": "The learned potential PET-MAD began 18 scans and 40 guesses with the bonds half made, and refined the lowest, which it also tried at 24 other places. Another learned potential climbed from 32 copies of the lowest tops. DFT tried 2 of the lowest paths, and a lower one may exist. Moves between sites and conformers are taken to be faster than the step. One calculator jumped between all these structures, which is the likely cause of any warning on its trajectory's energy.", "known_errors": ["Against 15 barriers of small molecules on Ru, Rh, Ir and NiAl, derived from measurements (three are those of functionals that match molecular beams, one of them RPBE), the mean absolute error was 0.41 eV (46% of the mean size) in rev-vdW-DF2, 0.50 (55%) in r²SCAN+rVV10, 0.35 (39%) in optB88-vdW and 0.16 (18%) in RPBE. On average rev-vdW-DF2 put the 7 from the gas 0.56 eV (77%) too low, the 5 splittings on the surface 0.29 eV (31%) too low and the 3 recombinations 0.28 eV (22%) too high. In rev-vdW-DF2, 29 differences between them of over 0.2 eV (0.87 on average) were 58% off, and 86% had the right sign. So rev-vdW-DF2 missed our pass mark (0.2 eV and 25%, with differences under 50% off and 85% right in sign). RPBE met it. Trends between faces are barely tested. No measured case had a halogen, a precursor or a large ligand, or was on Mo or a silicide.", "A random 162 steps were searched again on PET-MAD alone, about three times as hard and from another seed. In rev-vdW-DF2 its top was over 0.1 eV lower (about 14% of a typical barrier) in 24, and that much higher in 11. Only 10 of the lower ones were converged saddles that lead to the products, and those were at most 0.5 eV lower.", "As a test of the program alone, VASP made r²SCAN+rVV10 single points on the same structures for 1099 steps of smaller fragments without spin. Its barriers differed from our DFT code's by a mean 0.004 eV (0.6% of their mean size), and by at most 0.03."], "outcome": "The top is a saddle that was converged on DFT's forces, with a negative curvature along its mode. DFT relaxations from its two sides gave the structures before and after it. Those could stop at 0.05 eV/Å, so either may be a shelf and no true minimum.", "top_above_the_reactants_eV": {"rev-vdW-DF2": 0.34, "r²SCAN+rVV10": 0.36, "optB88-vdW": 0.38, "RPBE": 0.36, "range": "0.04 eV, 11% of their mean size (0.04 eV without RPBE)"}, "reaction_energy_eV": {"rev-vdW-DF2": -0.25, "r²SCAN+rVV10": -0.26, "optB88-vdW": -0.21, "RPBE": -0.22, "range": "0.05 eV, 21% of their mean size (0.05 eV without RPBE)", "signs": "agree"}, "rates": {"about": "By transition-state theory, at kT/h over the highest in free energy of the top and the two sides, with no tunnelling, diffusion or count of equivalent paths. Where two fragments meet, a constant is per site, and is to be multiplied by both coverages. The adsorbate's atoms vibrate harmonically on a rigid slab, with imaginary modes and those under 50 cm⁻¹ raised to that, which understates the entropy of what is loosely bound.", "°C": [200, 300, 400], "forward": {"rev-vdW-DF2_zero_point_change_to_the_top_eV": -0.12, "rev-vdW-DF2_prefactor_over_the_top_at_300_°C_per_s": "7.0e+12", "log10_rate_constant_per_s": {"rev-vdW-DF2": [10.4, 10.9, 11.3], "r²SCAN+rVV10": [10.2, 10.7, 11.1], "optB88-vdW": [10.0, 10.6, 11.0], "RPBE": [10.3, 10.8, 11.1], "range": [0.4, 0.3, 0.3], "range_without_RPBE": [0.4, 0.3, 0.3]}}, "backward": {"rev-vdW-DF2_zero_point_change_to_the_top_eV": 0.01, "rev-vdW-DF2_prefactor_over_the_top_at_300_°C_per_s": "9.6e+12", "log10_rate_constant_per_s": {"rev-vdW-DF2": [6.6, 7.7, 8.5], "r²SCAN+rVV10": [6.3, 7.5, 8.3], "optB88-vdW": [6.6, 7.7, 8.6], "RPBE": [6.6, 7.8, 8.6], "range": [0.3, 0.3, 0.3], "range_without_RPBE": [0.3, 0.2, 0.3]}}}, "in_rev-vdW-DF2": {"apart": {"CH3N(CH2)CH3*": "C to 2 Ru; N to 1 Ru", "CH3N(CH)CH3*": "C to 2 Ru; N to 1 Ru", "H*": "H to 3 Ru"}, "along_the_path": {"before": {"eV_against_the_top_on_the_structures_mesh": -0.34, "parting_C1–H2_Å": 1.15, "bonded": "C to 2 Ru; H to 1 Ru; N to 1 Ru"}, "top": {"eV_against_the_top_on_the_structures_mesh": 0.0, "parting_C1–H2_Å": 1.61, "bonded": "C to 2 Ru; H to 1 Ru; N to 1 Ru"}, "after": {"eV_against_the_top_on_the_structures_mesh": -0.6, "parting_C1–H2_Å": 2.99, "bonded": "C to 2 Ru; H to 3 Ru; N to 1 Ru"}}, "at_the_top": {"bonds_to_the_slab_Å": {"C1–Ru(s)": [2.11, 2.15], "H2–Ru(s)": [1.66], "N4–Ru(s)": [2.19]}, "own_bonds_Å": {"C1–N4": 1.49, "N4–C5": 1.48, "N4–C9": 1.48}, "bader_charge_e": -0.28, "bader_charges_e": {"C1": -0.03, "N4": -0.93, "C5": 0.29, "C9": 0.29}, "work_function_eV": {"clean": 5.3, "with_it": 4.26}, "d_band_centre_of_the_bonded_atoms_when_clean_eV": -1.46, "largest_move_of_a_slab_atom_Å": 0.09, "wavenumbers_cm-1": "840i 96 127 171 225 255 267 295 381 470 474 553 571 798 908 925 979 1068 1117 1131 1182 1220 1364 1392 1399 1417 1421 1437 1865 2868 2877 2883 2940 2947 3022 3027", "structure_Å": "C1 0.00 0.00 1.70; H2 0.33 1.57 1.73; H3 -0.68 0.17 2.56; N4 1.24 -0.69 2.13; C5 2.15 0.15 2.95; H6 3.07 -0.41 3.16; H7 1.65 0.44 3.89; H8 2.41 1.07 2.39; C9 0.93 -1.90 2.93; H10 0.46 -1.61 3.89; H11 1.85 -2.47 3.11; H12 0.21 -2.54 2.37; Ru(s) -0.94 -0.97 0.07; Ru(s) 0.39 1.37 0.09; Ru(s) 1.79 -1.00 0.04"}}, "run_times": ["a search for a fragment's poses with the learned potential PET-MAD (76 atoms): 328 s on 16 vCPUs (AMD EPYC).", "a search for a step's saddles with the learned potential PET-MAD (76 atoms): 307 s on 16 vCPUs (AMD EPYC).", "rev-vdW-DF2 search for a saddle and its ends in our DFT code, with the learned potential PET-MAD choosing the steps (76 atoms): 629 s on 16 vCPUs (Intel Xeon).", "rev-vdW-DF2 relaxation of a slab in our DFT code (64 atoms): 29 s on 16 vCPUs (AMD EPYC).", "rev-vdW-DF2 single point on a slab in our DFT code, with a search for lower electronic states, 3 runs (64 to 76 atoms): 18 to 335 s each on 16 vCPUs (AMD EPYC, Intel Xeon).", "r²SCAN+rVV10 single point on a slab in our DFT code, with a search for lower electronic states, 2 runs (64 to 76 atoms): 115 to 156 s each on 16 vCPUs (AMD EPYC).", "optB88-vdW single point on a slab in our DFT code, with a search for lower electronic states, 2 runs (64 to 76 atoms): 35 to 73 s each on 16 vCPUs (AMD EPYC, Intel Xeon).", "RPBE single point on a slab in our DFT code, with a search for lower electronic states, 2 runs (64 to 76 atoms): 31 to 71 s each on 16 vCPUs (AMD EPYC).", "searches for saddles and their ends with a learned potential, and not DFT (76 atoms): 23 s on one shared H100.", "rev-vdW-DF2 force constants of an adsorbate by finite differences in our DFT code, 2 runs (76 atoms): 418 to 741 s each on 16 vCPUs (AMD EPYC)."]}